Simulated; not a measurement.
{"formula": "C14H10CdN6S2", "space_group": "P-1", "property": "spin–orbit splittings at the band edges", "method": {"name": "r²SCAN with spin–orbit coupling", "program": "dft", "known_error": "In our tests on 11 semiconductors with no atom heavier than tellurium, r²SCAN's split-off energies were typically 5% under the measured ones (in Carrier and Wei, arXiv:cond-mat/0403409), while its gaps are usually too narrow, and its spin splittings have had only one test against measurement (Sakano et al., arXiv:1205.3005)."}, "notes": ["The bands, and so the gap, were made self-consistent with spin–orbit coupling, with no atom moved.", "The crystal has an inversion, which with time reversal keeps every level twofold, so no band's spins are split.", "Coordinates of k are in the reciprocal axes of the conventional cell.", "The remaining notes are on the crystal's structure and ground state.", "The gap in r²SCAN+rVV10 is typically 20 to 30% too narrow, by our tests."], "values": {"r²SCAN_gap_without_the_coupling_eV": 2.13, "r²SCAN_gap_with_the_coupling_eV": 2.13, "valence_top_at": "zone-boundary point k = (0, 0, 0.5)", "conduction_bottom_at": "zone-boundary point k = (0, 0.5, 0)", "valence_spin_splitting_meV": 0, "valence_spin_splitting_coefficient_α_eV_Å": 0, "conduction_spin_splitting_meV": 0, "conduction_spin_splitting_coefficient_α_eV_Å": 0}, "structure": {"cell": {"a": 6.027, "b": 7.908, "c": 8.69, "alpha": 109.84, "beta": 101.44, "gamma": 94.21}, "sites": [["Cd", "1a", 0, 0, 0], ["C", "2i", 0.0836, 0.2871, 0.6393], ["C", "2i", 0.0999, 0.6922, 0.4759], ["C", "2i", 0.1124, 0.7795, 0.6475], ["C", "2i", 0.2221, 0.1071, 0.4064], ["C", "2i", 0.2447, 0.1836, 0.5787], ["C", "2i", 0.2694, 0.5785, 0.4226], ["C", "2i", 0.4904, 0.7855, 0.0125], ["N", "2i", 0.0457, 0.1249, 0.2948], ["N", "2i", 0.3297, 0.1721, 0.0069], ["N", "2i", 0.4262, 0.5554, 0.5348], ["H", "2i", 0.1018, 0.3538, 0.7736], ["H", "2i", 0.2545, 0.7677, 0.7394], ["H", "2i", 0.2603, 0.5131, 0.2881], ["H", "2i", 0.3475, 0.0294, 0.3535], ["H", "2i", 0.3911, 0.1676, 0.6647], ["S", "2i", 0.24, 0.7229, 0.0389]], "relaxed_in": "r²SCAN+rVV10", "starting_structure": "a measured one from the Crystallography Open Database"}, "ground_state": {"method": "r²SCAN+rVV10", "program": "dft", "energy_above_hull_meV_per_atom": 279, "magnetic_order": "none"}, "notes_on_the_results": {"notes": ["Without the coupling, neither edge is a threefold level that lies clear of the other bands, so no split-off energy is given.", "The remaining notes are on the crystal's structure and ground state.", "Its volume ends 5% smaller than in the measured structure from which it began. The calculation leaves out thermal and zero-point expansion."]}, "run_times": {"this_property": ["r²SCAN single point, 2 runs (33 atoms): 6 s (36 k-points) and 13 s (120 k-points) on 16 vCPUs (AMD EPYC).", "r²SCAN single point with band energies, 2 runs (33 atoms, 36 k-points): 13 s (bands at 45 k-points) and 14 s (bands at 144 k-points) on 16 vCPUs (AMD EPYC).", "r²SCAN+SOC single point with band energies (33 atoms, 36 k-points, with a search for the band edges over many further k-points): 21 s on 16 vCPUs (AMD EPYC).", "Together these used 18 vCPU-minutes."]}}